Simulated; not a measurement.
{"formula": "YCrO4", "space_group": "I4_1/a", "property": "surface energy and band edges", "of": {"face": "(0 0 1)", "termination": "2 O, with YCr at 0.87 Å beneath it as cut"}, "method": {"name": "r²SCAN+U (U = 1 eV on Cr) on a slab, with HSE06 for the band edges that are marked so", "program": "dft", "known_error": "Magnets with a gap are untested, and on ten faces of other crystals ionisation energies were on average 0.8 eV too low in r²SCAN and 0.4 eV off in HSE06, and up to 1.7 and 1.1 too low. No slab in those tests had a U."}, "notes": ["The slab was started in the crystal's magnetic order, and no other was tried at the face.", "The band edges are the crystal's own, and leave out the face's states in the gap.", "The moments are sizes, for each element's outermost atoms, however deep those lie. Each is within a sphere whose radius is about 0.4 of its atom's shortest bond, so a change in that bond at the face changes the value by that alone.", "The cut breaks 16.0 Y–O (2.40 Å) bonds per nm², for the two new faces together.", "In the slab's middle, the orbitals that have a U started from the crystal's own filling. Near its faces they went on from a thinner slab's, which had started from that too. The free atoms were slightly shaken. The outer ions' other fillings weren't searched, and one may lie lower.", "The slab is bare and stoichiometric. A learned potential (PET-OMat) chose its cut and starting positions, from which r²SCAN+U relaxed it, with its middle held. A reconstruction may have been missed.", "The remaining notes are on the crystal's structure and ground state.", "A real form can lie above another if it is made at high pressure or temperature. DFT can also misrank two forms, as r²SCAN puts rutile above anatase, and hcp Co above bcc.", "r²SCAN+U can choose the wrong magnetic order, or give one to a crystal that really has none."], "caution": "Some of these results are doubtful; see the notes after them.", "values": {"surface_energy_J_per_m2": 0.8, "ionisation_energy_eV": 6.0, "electron_affinity_eV": 5.49, "ionisation_energy_hse06_eV": 7.2, "electron_affinity_hse06_eV": 5.02, "gap_at_face_eV": 0.22, "filled_surface_states_above_valence_top_eV": 0.29, "tensile_surface_stress_averaged_over_directions_N_per_m": 1.6, "outer_atoms_move_out_from_slab_middle_A": {"O": 0.02}, "moment_within_spheres_of_topmost_atoms_μB": {"Cr": 0.79}, "their_moment_within_spheres_in_the_crystal_μB": {"Cr": 0.8}}, "structure": {"origin_choice": 2, "cell": {"a": 5.002, "c": 11.254}, "sites": [["Y", "4a", 0, 0.25, 0.125], ["Cr", "4b", 0, 0.25, 0.625], ["O", "16f", 0.1428, 0.0069, 0.2976]], "relaxed_in": "r²SCAN+U (U = 1 eV on Cr)", "starting_structure": "a calculated one from the Materials Project", "slab": {"atoms": 36, "thickness_A": 16.9, "surface_cell": {"a": 5.0, "b": 5.0, "gamma": 90.0}}}, "ground_state": {"method": "r²SCAN+U", "program": "dft", "energy_above_hull_meV_per_atom": 10, "magnetic_order": "antiferromagnetic", "kind_of_order_is_decided_in_this_method": false}, "notes_on_the_results": {"notes": ["In HSE06 the crystal and the slab may have their open shells in different states, so its band edges are less sure.", "The remaining notes are on the crystal's structure and ground state.", "The crystal lies 10 meV per atom above another structure of this formula, a measured one (COD 1008143) in space group I4_1/amd.", "The magnetic order is undecided, since the lowest states are too close to rank with confidence.", "The gap depends on the order: in r²SCAN+U and on the same k-points, another state, with a net moment of 1.0 μB per formula unit, has a gap that is 0.28 eV narrower.", "In our tests on oxides of tetravalent or pentavalent Cr, so narrow a gap in r²SCAN with a U was typically a quarter of HSE06's. So it may be several times too narrow, though the only one that we could set against measurement was too wide."]}, "run_times": {"this_property": ["The learned potential PET-OMat, first guess at the structure, which DFT may not use (12 atoms): 12 s on 4 vCPUs (AMD EPYC).", "The learned potential PET-OMat, screening and relaxations of candidate slabs, 3 runs (at most 96 atoms): from 2.1 min (1 face) to 13 min (12 faces) on 16 vCPUs (AMD EPYC), summing to 20 min.", "r²SCAN+U relaxation in a fixed cell, 8 runs (spin-polarised): from 33 s (12 atoms, 6×6×6 k-mesh, 5 steps) to 11 min (72 atoms, 12 k-points, cell with vacuum, 21 steps) on 16 vCPUs (AMD EPYC), summing to 21 min.", "r²SCAN+U single point, 2 runs (12 atoms, spin-polarised): 25 s (6×6×6 k-mesh) and 67 s (240 k-points) on 4 vCPUs (AMD EPYC).", "r²SCAN+U single point, 7 runs (spin-polarised): from 20 s (24 atoms, 16 k-points, cell with vacuum) to 1.9 min (72 atoms, 15 k-points, cell with vacuum) on 16 vCPUs (AMD EPYC), summing to 6.3 min.", "r²SCAN+U single point with band energies (36 atoms, 36 k-points, bands at 38 k-points, spin-polarised, cell with vacuum): 1.9 min on 16 vCPUs (AMD EPYC).", "r²SCAN+U single point with band energies, 2 runs (12 atoms, bands at 1 k-point, spin-polarised): 15 s (4×4×4 k-mesh) and 20 s (128 k-points) on 4 vCPUs (AMD EPYC).", "HSE06 single point with band energies, 2 runs (12 atoms, 4×4×4 k-mesh, bands at 1 k-point, spin-polarised): 39 to 42 s each on 16 vCPUs (AMD EPYC).", "HSE06 single point (24 atoms, 16 k-points, spin-polarised, cell with vacuum): 30 min on 16 vCPUs (AMD EPYC).", "Together these used 22 vCPU-hours.", "These runs were for 4 cuts of its faces together."]}}